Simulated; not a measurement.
{"formula": "BaAg2S2", "space_group": "P-3m1", "property": "electronic permittivity and Born charges", "method": {"name": "HSE06 perturbation theory, with the ions held, on the structure from r²SCAN", "program": "dft", "known_error": "In our tests of HSE06 on 19 crystals without moments, the electronic permittivity was typically 2% from the measured one, and at worst 35% too low."}, "notes": ["The indices and the reflectance, at normal incidence, hold well below the gap and above the vibrations, and the polarisability is by Clausius and Mossotti's relation. A single permittivity is a mean over directions, and the single index and the reflectance follow from the mean electronic permittivity. The principal indices are listed lowest first, and the birefringence is their spread.", "Tensors have x along a and y in the plane of a and b, and a Born tensor is that of the atom at its site's listed position, with a row for each direction of the field.", "The structure's stability wasn't tested in HSE06.", "The remaining notes are on the crystal's structure and ground state.", "A real form can lie above another if it is made at high pressure or temperature. DFT can also misrank two forms, as r²SCAN puts rutile above anatase, and hcp Co above bcc.", "r²SCAN puts Cu's and Ag's filled d levels too high, so such a compound's gap is typically 0.6 to 1.1 eV too narrow, and can close."], "caution": "Some of these results are doubtful; see the notes after them.", "structure": {"cell": {"a": 4.385, "c": 7.241}, "sites": [["Ag", "2d", "1/3", "2/3", 0.3764], ["Ba", "1a", 0, 0, 0], ["S", "2d", "1/3", "2/3", 0.7441]], "relaxed_in": "r²SCAN", "starting_structure": "a measured one from the Crystallography Open Database"}, "values": {"electronic_permittivity": 5.94, "refractive_index": 2.44, "principal_refractive_indices": [2.43, 2.439, 2.439], "birefringence": 0.009, "reflectance_below_the_gap": 0.175, "electronic_polarisability_Å3_per_formula_unit": 17.9, "electronic_permittivity_tensor": [[5.95, 0, 0], [0, 5.95, 0], [0, 0, 5.91]], "born_charges_e": [{"site": "Ag", "mean": 1.14, "tensor": [[1.24, 0, 0], [0, 1.24, 0], [0, 0, 0.94]]}, {"site": "Ba", "mean": 2.76, "tensor": [[2.56, 0, 0], [0, 2.56, 0], [0, 0, 3.16]]}, {"site": "S", "mean": -2.52, "tensor": [[-2.53, 0, 0], [0, -2.53, 0], [0, 0, -2.52]]}]}, "ground_state": {"method": "r²SCAN", "program": "dft", "energy_above_hull_meV_per_atom": 26, "magnetic_order": "none"}, "notes_on_the_results": {"notes": ["Where the gap without exact exchange is narrow or closed, as it is here, HSE06's electronic permittivity can be far off.", "The remaining notes are on the crystal's structure and ground state.", "The crystal lies 26 meV per atom above another structure of this formula, one from our own calculations in space group R-3."]}, "run_times": {"this_property": ["HSE06 single point (5 atoms, 75 k-points): 8 s on 16 vCPUs (AMD EPYC).", "HSE06 DFPT permittivity and Born charges with their ground state (5 atoms, 75 k-points, 600-point k-mesh for the field's response in a reduced basis, 864-point k-mesh for the sum of the electric susceptibility, 18-point k-mesh for the exact exchange in that response): 4.9 min on 16 vCPUs (AMD EPYC).", "Together these used 81 vCPU-minutes."]}}